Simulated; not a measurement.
{"formula": "BiNF3", "space_group": "C2/c", "property": "effective masses", "method": {"name": "r²SCAN without spin–orbit coupling or phonons, as the bare bands' conductivity masses, averaged over each edge's carriers at 300 K", "program": "The DFT code and BoltzTraP2 26.3.1"}, "notes": ["The layers lie in the bc plane.", "A carrier's mass is the harmonic mean over directions.", "The distance to the next band is the least at one k-point, among the states within 0.1 eV of the edge.", "Spin–orbit coupling on its heavy atoms can change the masses markedly.", "Coordinates of k are in the reciprocal axes of the conventional cell.", "The remaining notes are on the crystal's structure and ground state.", "Without spin–orbit coupling, the gap in r²SCAN of a compound of Pb, Bi or Po can be far wider than the real one, as it is in PbTe and Bi₂Te₃.", "With spin–orbit coupling a gap in r²SCAN is usually too narrow, so it needn't be nearer the real one than the gap without."], "caution": "Some of these results are doubtful; see the notes after them.", "structure": {"cell": {"a": 12.128, "b": 11.045, "c": 5.247, "beta": 103.87}, "sites": [["Bi", "8f", 0.1541, 0.1196, 0.5312], ["N", "4e", 0, 0.5629, 0.25], ["N", "4e", 0, 0.6618, 0.25], ["F", "8f", 0.0755, 0.082, 0.0987], ["F", "8f", 0.182, 0.2842, 0.2948], ["F", "8f", 0.2591, -0.0016, 0.8882]], "relaxed_in": "r²SCAN", "starting_structure": "a calculated one from the Alexandria database"}, "values": {"electron_mass_mₑ": 4.0, "electron_masses_by_direction_mₑ": {"along b": 3.0, "at 14° from c": 4.3, "at 14° from the normal to the bc plane": 5.3}, "electron_mass_within_layers_mₑ": 3.5, "electron_density_of_states_mass_mₑ": 8.5, "effective_density_of_conduction_states_at_300_K_per_cm3": 6.2e+20, "conduction_bottom_at": "near k = (0.8, 0, −0.54)", "distance_to_the_next_conduction_band_eV": 0.0, "hole_mass_mₑ": 3.7, "hole_masses_by_direction_mₑ": {"at 11° from a": 2.5, "at 11° from the normal to the ab plane": 3.9, "along b": 6.6}, "hole_mass_within_layers_mₑ": 4.6, "hole_density_of_states_mass_mₑ": 7.7, "effective_density_of_valence_states_at_300_K_per_cm3": 5.4e+20, "valence_top_at": "zone-boundary point k = (0.5, 0.5, −0.5)", "distance_to_the_next_valence_band_eV": 0.0}, "ground_state": {"method": "r²SCAN", "program": "dft", "energy_above_hull_meV_per_atom": 104, "magnetic_order": "none"}, "notes_on_the_results": {"notes": ["HSE06 puts the conduction bottom at zone-boundary point k = (0.5, 0.5, −0.5), so the electrons' masses may differ from these.", "The remaining notes are on the crystal's structure and ground state.", "The crystal's relaxation moved far from the starting structure."], "on_the_method": {"known_error": "We have no test on bands as narrow as its electrons' and holes', whose masses depend strongly on the functional, and whose real carriers often hop as small polarons."}}, "run_times": {"this_property": ["r²SCAN single point with band energies, 6 runs (20 atoms, 30 k-points): from 10 s (bands at 48 k-points) to 37 s (bands at 320 k-points) on 16 vCPUs (AMD EPYC), summing to 2.3 min.", "r²SCAN single point with band energies (20 atoms, 30 k-points, bands at 1 k-point): 6 s on 4 vCPUs (AMD EPYC).", "BoltzTraP2, band interpolation and Boltzmann transport (20 atoms, 7 bands, 639 irreducible k-points): 23 s on 4 vCPUs (AMD EPYC).", "Together these used 38 vCPU-minutes."]}}